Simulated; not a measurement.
{"formula": "FeNi2Cu", "space_group": "Pmmm", "property": "electric field gradients and quadrupole couplings", "method": {"name": "r²SCAN", "program": "our DFT code", "known_error": "In our tests on 74 crystals, none a known magnet or with a U, 83 quadrupole couplings lay typically 10% from the measured ones, but small ones can be far off, and in four salts with nearly degenerate d orbitals Fe's Mössbauer splittings were mostly 1.6 to 3 times too large."}, "notes": ["The gradients are for atoms at rest. Vzz is the tensor's principal value of largest size. A coupling is the size of eQVzz/h, for the isotope's tabulated quadrupole moment Q (Stone, IAEA, INDC(NDS)-0833, 2021).", "The gradient at Ni is less sure than the known error says. In our repeats of gradients over 0.3 × 10²¹ V/m² that passed our other checks, our DFT code's and VASP's sizes differed by over a quarter at 17 of 48 sites of Ni and 12 of 44 of Ir, against 4% of all others.", "The gradients are those of the magnetic state, whose order, uneven filling of the orbitals or slight distortion can give a site a gradient or an asymmetry that the structure's symmetry forbids. Where it makes a site's atoms differ, the largest is given. An NQR line leaves out the hyperfine field of that order, which would split it.", "The remaining notes are on the crystal's structure and ground state.", "r²SCAN puts the magnetic metals Cr, Fe and Co too low in energy beside many of their compounds, so one that has been made can seem unstable, most of all where that element is among its competing phases.", "r²SCAN can give a metal moments that are too large, or that the real one lacks, and can choose the wrong order."], "caution": "Some of these results are doubtful; see the notes after them.", "structure": {"cell": {"a": 2.549, "b": 3.383, "c": 5.138}, "sites": [["Fe", "1a", 0, 0, 0], ["Ni", "2t", 0.5, 0.5, 0.2499], ["Cu", "1c", 0, 0, 0.5]], "relaxed_in": "r²SCAN", "starting_structure": "a calculated one from the Alexandria database"}, "values": {"sites": {"Fe": {"Vzz_1e21_V_per_m2": -1.88, "asymmetry": 0.9}, "Ni": {"Vzz_1e21_V_per_m2": 0.27, "asymmetry": 0.06, "isotope": "61Ni", "quadrupole_coupling_size_MHz": 1.07, "highest_NQR_line_MHz": 0.536}, "Cu": {"Vzz_1e21_V_per_m2": 1.04, "asymmetry": 0.19, "Vzz_axis": "along c (towards a neighbouring Fe)", "isotope": "63Cu", "quadrupole_coupling_size_MHz": 5.51, "highest_NQR_line_MHz": 2.77}}}, "ground_state": {"method": "r²SCAN", "program": "our DFT code", "energy_above_hull_meV_per_atom": 51, "magnetic_order": "ferromagnetic"}, "notes_on_the_results": {"notes": ["By Löwdin's projections, Cu's d orbitals hold 9.75 electrons, and dxy + dx²−y² − (dxz + dyz)/2 − dz² is +0.02, with z along the axis of Vzz. These counts move charge from anions to cations, so they compare only between sites with like neighbours, and to about 0.03 electron. A positive imbalance makes Vzz more positive, but uneven p orbitals, which aren't counted, often outweigh it.", "At Fe and Ni, a coarser mesh of k-points may change the gradient by up to a quarter, or by 0.04 × 10²¹ V/m² where it is small.", "Where the asymmetry is near 1, Vzz's sign and axis say little."]}, "run_times": {"this_property": ["Our DFT code, r²SCAN single point with electric field gradients, 2 runs (4 atoms, spin-polarised): 56 s (8,602 k-points) and 2.8 min (22,320 k-points) on 16 vCPUs (AMD EPYC).", "Our DFT code, r²SCAN single point (4 atoms, 4,536 k-points, spin-polarised): 40 s on 16 vCPUs (AMD EPYC).", "Together these used 70 vCPU-minutes."]}}